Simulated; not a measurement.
{"formula": "KN3O4", "space_group": "P2_1/c", "property": "effective masses", "method": {"name": "r²SCAN without spin–orbit coupling or phonons, as the bare bands' conductivity masses, averaged over each edge's carriers at 300 K", "program": "The DFT code and BoltzTraP2 26.3.1"}, "notes": ["A carrier's mass is the harmonic mean over directions.", "The distance to the next band is the least at one k-point, among the states within 0.1 eV of the edge.", "Values are capped at 50 mₑ. A heavier mass is only rough, and the interpolation's noise can make it far too light.", "Coordinates of k are in the reciprocal axes of the conventional cell.", "The remaining notes are on the crystal's structure and ground state.", "The gap in r²SCAN is typically 20 to 30% too narrow, by our tests."], "caution": "Some of these results are doubtful; see the notes after them.", "structure": {"cell": {"a": 6.629, "b": 9.067, "c": 9.146, "beta": 128.62}, "sites": [["K", "4e", 0.0239, 0.1544, 0.1664], ["N", "4e", 0.353, 0.1241, 0.5946], ["N", "4e", 0.3802, 0.0401, 0.7315], ["N", "4e", 0.4235, 0.6596, 0.8723], ["O", "4e", 0.1842, 0.0411, 0.7194], ["O", "4e", 0.2081, 0.6603, 0.7162], ["O", "4e", 0.4294, 0.036, 0.1559], ["O", "4e", 0.455, 0.7018, 0.0145]], "relaxed_in": "r²SCAN", "starting_structure": "a measured one from the Crystallography Open Database"}, "values": {"electron_mass_mₑ": 15, "electron_masses_by_direction_mₑ": {"at 11° from a": 7.2, "at 11° from the normal to the ab plane": 22, "along b": "over 50"}, "electron_density_of_states_mass_mₑ": 18, "effective_density_of_conduction_states_at_300_K_per_cm3": 1.9e+21, "conduction_bottom_at": "near k = (0.13, 0.06, −0.47)", "distance_to_the_next_conduction_band_eV": 0.0, "hole_mass_mₑ": 20, "hole_masses_by_direction_mₑ": {"at 5° from a": 8.8, "along b": 47, "at 5° from the normal to the ab plane": "over 50"}, "hole_density_of_states_mass_mₑ": 19, "effective_density_of_valence_states_at_300_K_per_cm3": 2e+21, "valence_top_at": "Γ", "distance_to_the_next_valence_band_eV": 0.0}, "ground_state": {"method": "r²SCAN", "program": "dft", "energy_above_hull_meV_per_atom": 251, "magnetic_order": "none"}, "notes_on_the_results": {"notes": ["Electrons, whose edge lies at a point near k = (0.13, 0.06, −0.47): 7.16 mₑ at 11° from a, 22.3 at 11° from the normal to the ab plane and 66 along b, with a harmonic mean of 15.0. Their density-of-states mass, with all bands and valleys, is 17.7 mₑ. At the edge's own wavevector, the next band lies 0.04 eV higher. Among the states within 0.1 eV of the edge, that vertical distance falls to zero.", "Holes, whose edge lies at Γ: 8.77 mₑ at 5° from a, 47.2 along b and 76 at 5° from the normal to the ab plane, with a harmonic mean of 20.2. Their density-of-states mass, with all bands and valleys, is 18.5 mₑ. At the edge's own wavevector, the next band lies 0.05 eV lower. Among the states within 0.1 eV of the edge, that vertical distance falls to zero."], "on_the_method": {"known_error": "We have no test on bands as narrow as its electrons' and holes', whose masses depend strongly on the functional, and whose real carriers often hop as small polarons."}}, "run_times": {"this_property": ["r²SCAN single point with band energies, 4 runs (32 atoms, 24 k-points): from 10 s (bands at 44 k-points) to 44 s (bands at 320 k-points) on 16 vCPUs (AMD EPYC), summing to 1.8 min.", "r²SCAN single point with band energies, 2 runs (32 atoms, 24 k-points): 14 s (bands at 5 k-points) and 14 s (bands at 1 k-point) on 4 vCPUs (AMD EPYC).", "BoltzTraP2, band interpolation and Boltzmann transport (32 atoms, 12 bands, 230 irreducible k-points): 4 s on 4 vCPUs (AMD EPYC).", "Together these used 31 vCPU-minutes."]}}